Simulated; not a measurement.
{"formula": "SrTe", "space_group": "Fm-3m", "property": "point defect", "of": {"defect": "O on Te's site"}, "method": {"name": "DD-RSH-CAM supercell at one k-point, with the atoms held where r²SCAN+rVV10 left them after a search in PBEsol, and corrected for its size", "program": "VASP 6.6.1, with our DFT code for the band gap and the permittivities, and pydefect 0.10.1 for the correction", "known_error": "This sort of defect wasn't checked systematically, but donors' levels deeper than 0.1 eV were 0.4 eV from measured ones on average, and anion vacancies' 0.2 eV."}, "notes": ["Charges from +2 to −2 were calculated, in a supercell of 54 atoms whose images lie 14.1 Å apart. There, at one mean-value k-point, away from Γ, VASP relaxed 18 defect structures with PBEsol, and then, with r²SCAN+rVV10, the best at each charge that the defect held. A relaxation stops, often at its first step in the second functional, once it is predicted to gain under 4 meV more in the first or 8 meV in the second, and that gain is counted. One that runs out of steps may have up to 50 meV left. The size correction (after Kumagai and Oba) uses a static permittivity of 10.2.", "The remaining notes are on the crystal's structure and ground state.", "The gap in r²SCAN+rVV10 is typically 20 to 30% too narrow, by our tests.", "With spin–orbit coupling a gap in r²SCAN+rVV10 is usually too narrow, so it needn't be nearer the real one than the gap without."], "caution": "Some of these results are doubtful; see the notes after them.", "values": {"host_band_gap_eV": 2.91, "stable_charges": [2, 0], "further_charges_may_be_stable": true, "transition_levels": [{"charges": "+2/0", "above_valence_band_eV": 0.3, "below_conduction_band_eV": 2.61}]}, "structure": {"cell": {"a": 6.666}, "sites": [["Sr", "4a", 0, 0, 0], ["Te", "4b", 0.5, 0.5, 0.5]], "relaxed_in": "r²SCAN+rVV10", "starting_structure": "a calculated one from the Materials Project"}, "ground_state": {"method": "r²SCAN+rVV10", "program": "our DFT code", "energy_above_hull_meV_per_atom": 0, "magnetic_order": "none"}, "notes_on_the_results": {"notes": ["VASP then ran DD-RSH-CAM on two of the defect's structures and on the perfect cell, with the atoms held. Those are the states that were stable in r²SCAN or might become so, and the hybrid hasn't tested any other charge. The valence-band top is the perfect cell's highest level, moved by r²SCAN's step from its k-point to the true top, and the gap of 2.9 eV is DD-RSH-CAM's by our DFT code. These values leave out spin–orbit coupling, which narrows the ground state's gap by 0.27 eV. DD-RSH-CAM's share of exact exchange falls from 100% at short range to 19% at long range, which is the inverse of the crystal's electronic permittivity, and is half way between at 0.4 Å.", "As the Fermi level rises through the gap, the defect's charge goes from +2 to 0. (+2/0) lies 0.30 eV above the valence-band top and 2.61 eV below the conduction-band bottom. It takes more than one electron at once, and there the charge +1 lies at most 0.30 eV higher (which is what a free hole adds to the charge of 0), so the size of any negative U isn't known. No negative state was found to be stable in the gap.", "Counting from the valence-band top, the study from r²SCAN+rVV10's energies, in HSE06's gap of 2.4 eV, has no level in the gap.", "At a charge of 0, it has 3 Sr at 2.37 Å, where Te had 6 Sr at 3.33 Å (of which 3 Sr are now 4.19 Å away), and lies 1.0 Å off the site. At a charge of +2, it has 1 Te at 2.02 Å and 2 Sr at 2.41 Å, where Te had 6 Sr at 3.33 Å (of which 4 Sr are now 4.40 to 5.89 Å away), and lies 2.8 Å off the site.", "At a charge of +2, DD-RSH-CAM leaves a force of 0.8 eV/Å, net of any in the perfect cell, on an atom, so that state might gain up to some tenths of an eV by relaxing.", "At a charge of +2 it has moved so far that it is really an interstitial beside a vacancy. An electron that might trap itself beside it wasn't sought. Only the nearest neighbours are listed, so longer bonds may be left out."]}, "run_times": {"this_property": ["Our DFT code, r²SCAN DFPT permittivity and Born charges with their ground state (2 atoms, 6×6×6 k-mesh, further k-points of its own for the field's response): 11 s on 4 vCPUs (AMD EPYC).", "Our DFT code, RPA@r²SCAN dielectric matrix at one q-point with its ground state (2 atoms, 2×2×2 k-mesh, 665 empty bands, 150 eV screening cutoff): 8 s on 4 vCPUs (AMD EPYC).", "Our DFT code, DD-RSH-CAM single point (2 atoms, 5×5×5 k-mesh): 8 s on 16 vCPUs (AMD EPYC).", "Our DFT code, DD-RSH-CAM's screened stand-in single point with band energies (2 atoms, 5×5×5 k-mesh, bands at 1 k-point): 10 s on 16 vCPUs (AMD EPYC).", "Our DFT code, r²SCAN single point, 2 runs (2 atoms): 5 s (8×8×8 k-mesh) and 6 s (5×5×5 k-mesh) on 4 vCPUs (AMD EPYC).", "Our DFT code, r²SCAN single point with band energies, 4 runs (2 atoms): from 4 s (5×5×5 k-mesh, bands at 6 k-points) to 6 s (5×5×5 k-mesh, bands at 12 k-points) on 4 vCPUs (AMD EPYC), summing to 21 s.", "Our DFT code, HSE06 single point with band energies (2 atoms, 5×5×5 k-mesh, bands at 1 k-point): 5 s on 16 vCPUs (AMD EPYC).", "Our DFT code, r²SCAN DFPT Γ-point phonons, permittivity and Born charges with their ground state (2 atoms, 6×6×6 k-mesh, further k-points of its own for the field's response): 11 s on 4 vCPUs (AMD EPYC).", "pydefect, finite-size charge corrections, 20 runs: 2 to 4 s each on 4 vCPUs, summing to 47 s.", "Its runs, timed or not, include those on the perfect crystal, and the semilocal search for the defect's structures."]}}